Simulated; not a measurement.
{"formula": "Sc2SiO5", "space_group": "C2/c", "property": "Raman spectrum", "method": {"name": "harmonic modes at Γ, from force constants, Born charges and Raman tensors by perturbation theory in r²SCAN, with Placzek's formula for a powder's areas at 532 nm and 300 K, off resonance", "program": "The DFT code, with our own scripts for the modes, their symmetries and their areas", "known_error": "In our tests on 40 insulators, half of 110 measured Raman lines were met within 1.4%, and nine in ten within 7%; the line of largest area was the one that is measured strongest in 8 of 10 crystals (whose spectra we took from memory), and no efficiency was set against a measured one."}, "notes": ["Strongest means of largest area. Widths aren't calculated, and a narrow line may stand taller.", "Only a few kinds of bond are examined in naming a mode's motion, so it may also stretch others.", "The remaining notes are on the crystal's structure and ground state.", "The gap in r²SCAN is typically 20 to 30% too narrow, by our tests."], "caution": "Some of these results are doubtful; see the notes after them.", "values": {"lines_allowed_by_symmetry": 48, "strongest_line_cm-1": 156, "strongest_line_percent_of_area": 10, "strongest_line_efficiency_1e-9_per_cm_per_sr": 34, "total_efficiency_1e-9_per_cm_per_sr": 350, "lines": [{"frequency_cm-1": 123, "symmetry": "Bg", "area_percent_of_strongest": 14, "kinetic_energy_and_motion": "O 44%, Sc 44%"}, {"frequency_cm-1": 125, "symmetry": "Ag", "area_percent_of_strongest": 66, "kinetic_energy_and_motion": "Sc 53%, O 40%"}, {"frequency_cm-1": 154, "symmetry": "Bg", "area_percent_of_strongest": 4, "kinetic_energy_and_motion": "O 70%, Sc 25%; turns SiO₄ groups"}, {"frequency_cm-1": 156, "symmetry": "Ag", "area_percent_of_strongest": 100, "kinetic_energy_and_motion": "Sc 49%, O 47%"}, {"frequency_cm-1": 164, "symmetry": "Ag", "area_percent_of_strongest": 58, "kinetic_energy_and_motion": "O 64%, Sc 19%, Si 18%; shifts SiO₄ groups"}, {"frequency_cm-1": 180, "symmetry": "Bg", "area_percent_of_strongest": 17, "kinetic_energy_and_motion": "Sc 59%, O 40%"}, {"frequency_cm-1": 181, "symmetry": "Bg", "area_percent_of_strongest": 7, "kinetic_energy_and_motion": "O 69%, Sc 27%; turns SiO₄ groups"}, {"frequency_cm-1": 192, "symmetry": "Bg", "area_percent_of_strongest": 9, "kinetic_energy_and_motion": "Sc 50%, O 39%"}, {"frequency_cm-1": 197, "symmetry": "Ag", "area_percent_of_strongest": 15, "kinetic_energy_and_motion": "Sc 54%, O 42%; stretches Sc–O"}, {"frequency_cm-1": 224, "symmetry": "Bg", "area_percent_of_strongest": 6, "kinetic_energy_and_motion": "Sc 51%, O 41%"}, {"frequency_cm-1": 232, "symmetry": "Ag", "area_percent_of_strongest": 17, "kinetic_energy_and_motion": "Sc 50%, O 34%, Si 15%"}, {"frequency_cm-1": 243, "symmetry": "Ag", "area_percent_of_strongest": 5, "kinetic_energy_and_motion": "O 76%, Sc 20%; turns SiO₄ groups"}, {"frequency_cm-1": 243, "symmetry": "Bg", "area_percent_of_strongest": 2, "kinetic_energy_and_motion": "O 49%, Sc 48%"}, {"frequency_cm-1": 254, "symmetry": "Ag", "area_percent_of_strongest": 21, "kinetic_energy_and_motion": "Sc 67%, O 28%"}, {"frequency_cm-1": 255, "symmetry": "Bg", "area_percent_of_strongest": 4, "kinetic_energy_and_motion": "Sc 47%, O 36%, Si 17%"}, {"frequency_cm-1": 265, "symmetry": "Ag", "area_percent_of_strongest": 3, "kinetic_energy_and_motion": "O 53%, Sc 31%, Si 17%"}, {"frequency_cm-1": 296, "symmetry": "Ag", "area_percent_of_strongest": 24, "kinetic_energy_and_motion": "O 55%, Sc 44%"}, {"frequency_cm-1": 308, "symmetry": "Bg", "area_percent_of_strongest": 24, "kinetic_energy_and_motion": "Sc 45%, O 45%"}, {"frequency_cm-1": 313, "symmetry": "Bg", "area_percent_of_strongest": 7, "kinetic_energy_and_motion": "O 63%, Sc 27%"}, {"frequency_cm-1": 330, "symmetry": "Ag", "area_percent_of_strongest": 45, "kinetic_energy_and_motion": "O 49%, Sc 49%"}, {"frequency_cm-1": 344, "symmetry": "Bg", "area_percent_of_strongest": 3, "kinetic_energy_and_motion": "O 63%, Sc 29%; stretches Sc–O"}, {"frequency_cm-1": 358, "symmetry": "Bg", "area_percent_of_strongest": 12, "kinetic_energy_and_motion": "O 80%; stretches Sc–O"}, {"frequency_cm-1": 363, "symmetry": "Ag", "area_percent_of_strongest": 23, "kinetic_energy_and_motion": "O 74%, Sc 20%; stretches Sc–O"}, {"frequency_cm-1": 378, "symmetry": "Ag", "area_percent_of_strongest": 71, "kinetic_energy_and_motion": "O 69%, Sc 21%; stretches Sc–O"}, {"frequency_cm-1": 383, "symmetry": "Bg", "area_percent_of_strongest": 16, "kinetic_energy_and_motion": "O 63%, Sc 29%; stretches Sc–O"}, {"frequency_cm-1": 395, "symmetry": "Ag", "area_percent_of_strongest": 47, "kinetic_energy_and_motion": "O 59%, Sc 36%; stretches Sc–O"}, {"frequency_cm-1": 407, "symmetry": "Bg", "area_percent_of_strongest": 72, "kinetic_energy_and_motion": "O 68%, Sc 24%; stretches Sc–O"}, {"frequency_cm-1": 408, "symmetry": "Ag", "area_percent_of_strongest": 54, "kinetic_energy_and_motion": "O 78%, Sc 19%; stretches Sc–O"}, {"frequency_cm-1": 428, "symmetry": "Bg", "area_percent_of_strongest": 34, "kinetic_energy_and_motion": "O 50%, Sc 46%; stretches Sc–O"}, {"frequency_cm-1": 431, "symmetry": "Ag", "area_percent_of_strongest": 57, "kinetic_energy_and_motion": "O 92%; bends SiO₄ groups"}, {"frequency_cm-1": 442, "symmetry": "Ag", "area_percent_of_strongest": 4, "kinetic_energy_and_motion": "O 54%, Sc 33%"}, {"frequency_cm-1": 460, "symmetry": "Bg", "area_percent_of_strongest": 3, "kinetic_energy_and_motion": "O 92%; bends SiO₄ groups"}, {"frequency_cm-1": 530, "symmetry": "Bg", "area_percent_of_strongest": 3, "kinetic_energy_and_motion": "O 63%, Si 28%; bends SiO₄ groups"}, {"frequency_cm-1": 543, "symmetry": "Ag", "area_percent_of_strongest": 4, "kinetic_energy_and_motion": "O 65%, Si 24%; bends SiO₄ groups"}, {"frequency_cm-1": 559, "symmetry": "Ag", "area_percent_of_strongest": 9, "kinetic_energy_and_motion": "O 72%, Si 23%; bends SiO₄ groups"}, {"frequency_cm-1": 567, "symmetry": "Bg", "area_percent_of_strongest": "<1", "kinetic_energy_and_motion": "O 66%, Si 24%; bends SiO₄ groups"}, {"frequency_cm-1": 575, "symmetry": "Ag", "area_percent_of_strongest": 10, "kinetic_energy_and_motion": "O 71%, Si 22%; bends SiO₄ groups"}, {"frequency_cm-1": 591, "symmetry": "Bg", "area_percent_of_strongest": 7, "kinetic_energy_and_motion": "O 82%; bends SiO₄ groups"}, {"frequency_cm-1": 635, "symmetry": "Bg", "area_percent_of_strongest": 15, "kinetic_energy_and_motion": "O 87%; stretches Sc–O"}, {"frequency_cm-1": 668, "symmetry": "Ag", "area_percent_of_strongest": 19, "kinetic_energy_and_motion": "O 91%; stretches Sc–O"}, {"frequency_cm-1": 907, "symmetry": "Bg", "area_percent_of_strongest": "<1", "kinetic_energy_and_motion": "O 90%; stretches Si–O"}, {"frequency_cm-1": 910, "symmetry": "Ag", "area_percent_of_strongest": 32, "kinetic_energy_and_motion": "O 91%; stretches Si–O"}, {"frequency_cm-1": 928, "symmetry": "Ag", "area_percent_of_strongest": 25, "kinetic_energy_and_motion": "O 64%, Si 36%; stretches Si–O antisymmetrically"}, {"frequency_cm-1": 930, "symmetry": "Bg", "area_percent_of_strongest": 1, "kinetic_energy_and_motion": "O 73%, Si 27%; stretches Si–O antisymmetrically"}, {"frequency_cm-1": 954, "symmetry": "Ag", "area_percent_of_strongest": 55, "kinetic_energy_and_motion": "O 68%, Si 32%; stretches Si–O antisymmetrically"}, {"frequency_cm-1": 985, "symmetry": "Ag", "area_percent_of_strongest": "<1", "kinetic_energy_and_motion": "O 65%, Si 35%; stretches Si–O antisymmetrically"}, {"frequency_cm-1": 992, "symmetry": "Bg", "area_percent_of_strongest": 2, "kinetic_energy_and_motion": "O 64%, Si 36%; stretches Si–O antisymmetrically"}, {"frequency_cm-1": 1015, "symmetry": "Bg", "area_percent_of_strongest": 5, "kinetic_energy_and_motion": "O 62%, Si 38%; stretches Si–O antisymmetrically"}], "optical_modes_by_where_symmetry_allows_them": {"Raman": "24Ag + 24Bg", "infrared": "23Au + 22Bu"}, "mean_electronic_permittivity": 3.62}, "structure": {"cell": {"a": 13.664, "b": 6.426, "c": 9.966, "beta": 121.01}, "sites": [["Sc", "8f", 0.0452, 0.2455, 0.4872], ["Sc", "8f", 0.1409, 0.1172, 0.8445], ["Si", "8f", 0.1812, 0.4024, 0.309], ["O", "8f", 0.0137, 0.0956, 0.8927], ["O", "8f", 0.0814, 0.4718, 0.1346], ["O", "8f", 0.1294, 0.2046, 0.3549], ["O", "8f", 0.2021, 0.156, 0.6878], ["O", "8f", 0.2025, 0.4164, 0.934]], "relaxed_in": "r²SCAN", "starting_structure": "a calculated one from the Materials Project"}, "ground_state": {"method": "r²SCAN", "program": "dft", "energy_above_hull_meV_per_atom": 15, "magnetic_order": "none"}, "notes_on_the_results": {"notes": ["The line at 407 cm⁻¹ is 72% as strong as the strongest, so the calculation's error could make them change places.", "In the vibration at 156 cm⁻¹, with the largest move of an atom taken as 0.1 Å, the first-order changes of length include −0.03 to +0.04 Å for Sc–O (2.00 to 2.34 Å long, and changing most at 2.34).", "For the three strongest lines, the sites with at least 15% of the kinetic energy are: Sc2 (38%) in the Ag line at 156 cm⁻¹; O2 (34%) and Sc2 (16%) in the Bg line at 407 cm⁻¹; O3 (23%), O4 (20%), O5 (16%) and Sc1 (15%) in the Ag line at 378 cm⁻¹. An element's sites are numbered in the structure's order.", "A separate calculation of its harmonic spectrum, by frozen waves, found no imaginary mode at its own wavevectors."]}, "run_times": {"this_property": ["r²SCAN DFPT Γ-point phonons, permittivity and Born charges with their ground state (32 atoms, 30 k-points, further k-points of its own for the field's response): 87 s on 16 vCPUs (AMD EPYC).", "r²SCAN DFPT Raman tensors and χ⁽²⁾ with their ground state (32 atoms, 18 k-points, further k-points of its own for the field's response): 77 s on 16 vCPUs (AMD EPYC).", "Together these used 44 vCPU-minutes."]}}